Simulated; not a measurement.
{"formula": "WO3", "space_group": "P2_1/c", "property": "point defect", "of": {"defect": "interstitial Mg"}, "method": {"name": "DD-RSH-CAM supercell at one k-point, with the atoms relaxed from where r²SCAN left them after a search in PBEsol, and corrected for its size, with r²SCAN's changes of energy in a larger supercell of 160 atoms", "program": "VASP 6.6.1, with our DFT code for the band gap and the permittivities, and pydefect 0.10.1 for the correction", "known_error": "This sort of defect wasn't checked systematically, but donors' levels deeper than 0.1 eV were 0.4 eV from measured ones on average, and anion vacancies' 0.2 eV; those tests had no larger supercell and no relaxation in the hybrid. This method failed a later check on impurities of many sorts, though it would have passed without the cases in Ge. It missed 6 of 24 measured levels, and we allowed at most a fifth. With each missed one put at a band edge, it was off by 19% of the gap on average, and a guess of mid-gap by 28%. That leaves out 82 more, which it hadn't settled or hadn't been run for. Of the 17 in hosts other than Ge it missed 3, and was off by 14%, against that guess's 25%."}, "notes": ["Charges from +2 to 0 were calculated, in a supercell of 64 atoms whose images lie 10.4 Å apart. There, at one mean-value k-point, away from Γ, VASP relaxed 14 defect structures with PBEsol, and then, with r²SCAN, the best at each charge that the defect held. A relaxation stops, often at its first step in the second functional, once it is predicted to gain under 4 meV more in the first or 8 meV in the second, and that gain is counted. One that runs out of steps may have up to 50 meV left. The size correction (after Kumagai and Oba) uses a static permittivity of 10 to 60 by axis.", "Only its likeliest places were calculated, so a lower one may have been missed. Only the nearest neighbours are listed, so longer bonds may be left out.", "The remaining notes are on the crystal's structure and ground state.", "The gap in r²SCAN is typically 20 to 30% too narrow, by our tests."], "caution": "Some of these results are doubtful; see the notes after them.", "values": {"host_band_gap_eV": 3.97, "stable_charges": [2, 1, 0], "further_charges_may_be_stable": true, "transition_levels": [{"charges": "+2/+1", "above_valence_band_eV": null, "below_conduction_band_eV": null}, {"charges": "+1/0", "above_valence_band_eV": null, "below_conduction_band_eV": null}]}, "structure": {"cell": {"a": 5.285, "b": 5.193, "c": 7.742, "beta": 91.37}, "sites": [["W", "4e", 0.2458, 0.2351, 0.2139], ["O", "4e", 0.0395, 0.5372, 0.2827], ["O", "4e", 0.2482, 0.1849, 0.4941], ["O", "4e", 0.4687, 0.5315, 0.7173]], "relaxed_in": "r²SCAN", "starting_structure": "a calculated one from the Materials Project"}, "ground_state": {"method": "r²SCAN", "program": "our DFT code", "energy_above_hull_meV_per_atom": 0, "magnetic_order": "none"}, "notes_on_the_results": {"notes": ["VASP then relaxed the perfect cell and two of the defect's structures in DD-RSH-CAM, on the same lattice. The perfect cell's atoms moved by up to 0.14 Å, which gained 0.66 eV, and the defect's structures were given the same moves beforehand. The valence-band top is the perfect cell's highest level, moved by r²SCAN's step from its k-point to the true top. The gap of 3.97 eV is DD-RSH-CAM's by our DFT code on r²SCAN's structure, plus the 0.03 eV by which relaxing widened it at the cell's k-point. These values leave out spin–orbit coupling, which narrows the ground state's gap by 0.02 eV. DD-RSH-CAM's share of exact exchange falls from 100% at short range to 19% at long range, which is the inverse of the crystal's electronic permittivity, and is half way between at 0.4 Å. Where a band edge is made of d levels whose shell isn't full, DD-RSH-CAM's gap can be far too wide: by 1 to 3 eV in the monoxides from MnO to NiO (Liu et al., 2020, J. Phys.: Condens. Matter 32, 015502). In our tests it is 0.7 eV too wide in TiO₂, whose shell is empty, and in LiCoO₂, whose cobalt has no moment, it is 6.5 eV where HSE06 gives 4.2.", "A carrier that is widely spread in r²SCAN isn't shown to be localised in the hybrid. In so small a cell its exchange with itself and the size correction then make its level too deep, so that isn't settled.", "With r²SCAN, VASP also relaxed the states that are stable or nearly so in a larger supercell, of 160 atoms whose images lie 13.9 Å apart, and corrected them likewise. That changed their energies by +0.22 eV at +2. DD-RSH-CAM wasn't run in that cell, and its energies at those charges are given the same changes.", "As the Fermi level rises through the gap, the defect's charge goes from +2 to +1, then 0. (+2/+1) isn't settled, and came out 3.11 eV above the valence-band top and 0.86 eV below the conduction-band bottom. (+1/0) isn't settled: at a charge of 0, a further electron may well be held like the one before it, but this method can't show by how much. It isn't known whether the defect can turn negative.", "Counting from the valence-band top, the study from r²SCAN's energies, in HSE06's gap of 3.1 eV, has (+2/+1) shallow, about 0.064 eV from the conduction-band bottom by a hydrogen-like model; (+1/0) shallow, about 0.016 eV from the conduction-band bottom by a hydrogen-like model.", "At a charge of +2, it has 6 O at 2.13 to 2.26 Å. At a charge of +1, with one unpaired electron and 75% of the atoms' spin on seven W, it has 6 O at 2.11 to 2.31 Å.", "The defect's own relaxation in DD-RSH-CAM gained 0.15 eV at +2 and 0.25 eV at +1.", "The following capture's numbers are only for information, and aren't settled, since its level isn't. At a charge of +1 the defect can capture a hole from the valence-band top, which frees 3.11 eV. The atoms then move, by 4.1 amu^½ Å in mass-weighted distance, and give 0.54 eV to phonons, so the emission peaks at 2.57 eV. Of that relaxation, 0.18 eV is the correction for the cell's size, mostly for the ions' polarisation beyond it. The motion and its forces are only those within the cell. By the forces that set off that motion, the phonons' mean energy is 44 meV, and so the Huang–Rhys factor is 12. That makes the band 0.36 eV wide at half its height in the cold, and 0.44 eV at 300 K. The two states' parabolas cross 3.0 eV up, which is the classical barrier to capture without light. Any error in DD-RSH-CAM's gap passes into these energies.", "The functionals r²SCAN, HSE06 and DD-RSH-CAM agree that this defect can turn positive (a donor level), and that it is stable at a charge of +2, +1 and 0. A level counts here however deep it is, and needn't dope the crystal. Further charges may be stable in each. No level has a value in two of them. These results aren't independent: each hybrid starts from r²SCAN's structures and spins and tries no other charge, and r²SCAN takes HSE06's band edges."]}, "run_times": {"this_property": ["Our DFT code, r²SCAN DFPT permittivity and Born charges with their ground state (16 atoms, 72 k-points, further k-points of its own for the field's response): 39 s on 16 vCPUs (Intel Xeon).", "Our DFT code, RPA@r²SCAN dielectric matrix at one q-point with its ground state (16 atoms, 4 k-points, 886 empty bands, 150 eV screening cutoff): 13 s on 16 vCPUs (AMD EPYC).", "Our DFT code, DD-RSH-CAM single point (16 atoms, 48 k-points): 74 s on 16 vCPUs (Intel Xeon).", "Our DFT code, DD-RSH-CAM's screened stand-in single point with band energies (16 atoms, 48 k-points, bands at 4 k-points): 93 s on 16 vCPUs (AMD EPYC).", "Our DFT code, r²SCAN single point (16 atoms, 48 k-points): 5 s on 4 vCPUs (AMD EPYC).", "Our DFT code, HSE06 single point with band energies (16 atoms, 48 k-points, bands at 4 k-points): 72 s on 16 vCPUs (Intel Xeon).", "Our DFT code, r²SCAN single point with band energies (16 atoms, 96 k-points, bands at 4 k-points): 7 s on 4 vCPUs (AMD EPYC).", "Our DFT code, r²SCAN DFPT Γ-point phonons, permittivity and Born charges with their ground state (16 atoms, 72 k-points, further k-points of its own for the field's response): 84 s on 16 vCPUs (Intel Xeon).", "pydefect, finite-size charge corrections, 17 runs: 2 to 3 s each on 4 vCPUs (AMD EPYC), summing to 36 s.", "Its runs, timed or not, include those on the perfect crystal, and the semilocal search for the defect's structures."]}}